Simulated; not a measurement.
{"formula": "Y2ScRu3", "space_group": "Cmmm", "property": "orbital make-up of the electronic states", "method": {"name": "r²SCAN, with Löwdin's projections of the states", "program": "our DFT code", "known_error": "In our tests on 61 crystals, our DFT code and VASP agreed within 0.05 eV on a centre and 1 point on a share nine times in ten, but another choice of orbitals often changes a share by 10 to 60% of itself, and typically moves a centre by 0.1 eV, or by 0.3 for an early metal's d and 0.7 for a metal's p."}, "notes": ["Our DFT code projects the states on free atoms' orbitals, made orthogonal by Löwdin's method, and our own script averages over energy, so counts and shares are approximate.", "A shell's centre is the mean energy of the middle 80% of its filled states, over all its element's atoms, and its marks are the means around their 10% and 90% points. Its count includes its share of the bonds, so a formally empty shell has one too.", "Energies are from the Fermi level, and states are counted down to −12 eV, or −17 for Y 4d and Sc 3d. A shell may have gaps between its marks, so its centre is a mean and needn't be a level. Weight in a distant band can pull a mark far out, and the centre too.", "Densities of states are of both spins, and are converged to about 5%, except beside narrow peaks and in dips. Those at the Fermi level are averaged over about 0.1 eV, so beside a steep edge they take in its tail.", "The rest of the states lies in shells that aren't named, such as most elements' outer s, or in no orbital, as between the atoms. Most metals' empty p shells aren't projected on, so their neighbours' counts and shares take in part of that weight.", "The d shells of Y and Sc are wide enough to take in part of the neighbours' states, so their weight in the filled states and at the Fermi level can be too high."], "values": {"filled_shells": {"Y 4d": {"electrons_per_atom": 2.1, "centre_eV": -1.87, "lower_mark_eV": -3.1, "upper_mark_eV": -0.5}, "Sc 3d": {"electrons_per_atom": 1.7, "centre_eV": -1.66, "lower_mark_eV": -2.9, "upper_mark_eV": -0.4}, "Ru 4d": {"electrons_per_atom": 7.5, "centre_eV": -1.48, "lower_mark_eV": -2.7, "upper_mark_eV": -0.4}}, "states_at_the_fermi_level_per_eV_per_atom": 0.68, "mean_states_per_eV_per_atom_in_ranges_from_the_fermi_level": {"−1.5 to 0 eV": 1.67, "−0.3 to 0 eV": 1.09, "0 to 0.3 eV": 0.57, "0 to 1.5 eV": 0.35}, "shares_at_the_fermi_level_percent": {"Ru 4d": 51, "Y 4d": 20, "Sc 3d": 9, "the rest": 20}, "states_at_the_fermi_level_per_eV_per_atom_of_its_element": {"Y 4d": 0.41, "Sc 3d": 0.38, "Ru 4d": 0.7}}, "structure": {"cell": {"a": 4.701, "b": 14.117, "c": 6.663}, "sites": [["Y", "2a", 0, 0, 0], ["Y", "2d", 0, 0, 0.5], ["Y", "4i", 0, 0.3334, 0], ["Sc", "4j", 0, 0.3304, 0.5], ["Ru", "4l", 0, 0.5, 0.258], ["Ru", "8n", 0, 0.1701, 0.2613]], "relaxed_in": "r²SCAN", "starting_structure": "a calculated one from the Alexandria database"}, "ground_state": {"method": "r²SCAN", "program": "our DFT code", "energy_above_hull_meV_per_atom": 49, "magnetic_order": "none"}, "notes_on_the_results": {"notes": ["Within 1.5 eV of the Fermi level the density of states, per eV and atom and averaged over about 0.1 eV, is highest (2.28) at the lower end of that range. Within 1.5 eV of the Fermi level it is lowest (0.18) at +1.10 eV."]}, "run_times": {"this_property": ["Our DFT code, r²SCAN single point with density of states (12 atoms, 384 k-points, 2,250-point k-mesh for the density of states): 48 s on 16 vCPUs (AMD EPYC)."]}}